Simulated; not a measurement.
{"formula": "CaGa6", "space_group": "P4/mmm", "property": "electric field gradients and quadrupole couplings", "method": {"name": "r²SCAN", "program": "dft", "known_error": "In our tests on 74 crystals, 83 quadrupole couplings of various elements lay typically 10% from the measured ones, and within 25% four times in five, though small ones can be far off."}, "notes": ["The gradients are for atoms at rest. Vzz is the tensor's principal value of largest size. A coupling is the size of eQVzz/h, for the isotope's tabulated quadrupole moment Q (Stone, IAEA, INDC(NDS)-0833, 2021). A site's number counts its element's sites in the structure's order."], "caution": "Some of these results are doubtful; see the notes after them.", "structure": {"cell": {"a": 4.263, "c": 7.666}, "sites": [["Ca", "1a", 0, 0, 0], ["Ga", "2h", 0.5, 0.5, 0.1598], ["Ga", "4i", 0, 0.5, 0.3402]], "relaxed_in": "r²SCAN", "starting_structure": "a calculated one, made by putting other elements into a structure from the Materials Project or the Crystallography Open Database and relaxing it with the learned potential PET-OMat"}, "values": {"sites": {"Ca": {"Vzz_1e21_V_per_m2": -0.36, "asymmetry": 0.0, "isotope": "43Ca", "quadrupole_coupling_size_MHz": 0.354, "highest_NQR_line_MHz": 0.076}, "Ga1": {"Vzz_1e21_V_per_m2": -1.37, "asymmetry": 0.0, "Vzz_axis": "along c (towards a neighbouring Ga)", "isotope": "69Ga", "quadrupole_coupling_size_MHz": 5.68, "highest_NQR_line_MHz": 2.84}, "Ga2": {"Vzz_1e21_V_per_m2": -8.48, "asymmetry": 0.68, "Vzz_axis": "along c (towards a neighbouring Ga)", "isotope": "69Ga", "quadrupole_coupling_size_MHz": 35.1, "highest_NQR_line_MHz": 18.8}}}, "ground_state": {"method": "r²SCAN", "program": "dft", "energy_above_hull_meV_per_atom": 14, "magnetic_order": "none"}, "notes_on_the_results": {"notes": ["By Löwdin's projections, Ga1's p orbital along the axis of Vzz holds 0.79 electrons, and the two across it 0.79 each on average; Ga2's p orbital along the axis of Vzz holds 0.78 electrons, and the two across it 0.60 each on average. These counts move charge from anions to cations, so they compare only between sites with like neighbours, and to about 0.03 electron. In our tests an imbalance of under 0.2 electron followed the gradient poorly.", "At Ca, a coarser mesh of k-points may change the gradient by up to a quarter, or by 0.04 × 10²¹ V/m² where it is small.", "The remaining notes are on the crystal's structure and ground state.", "The crystal's relaxation began in space group P4/nbm with 14 atoms in the primitive cell, and ended within 0.03 Å of the higher symmetry of space group P4/mmm."]}, "run_times": {"this_property": ["r²SCAN single point with electric field gradients (7 atoms, 2,744 k-points): 9 s on 16 vCPUs (Intel Xeon).", "r²SCAN single point with electric field gradients (7 atoms, 1,440 k-points): 13 s on 4 vCPUs (AMD EPYC).", "r²SCAN single point (7 atoms, 640 k-points): 15 s on 4 vCPUs (AMD EPYC).", "Together these used 4.3 vCPU-minutes."]}}